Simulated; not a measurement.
{"material": "amorphous Nb₀.₆Ta₀.₄O₂.₅ on 4H-SiC", "family": "amorphous insulators on GaN and silicon carbide", "design": {"channel": "4H-SiC", "host": "Nb", "guest": "Ta", "share": 0.4, "nitrogen": 0}, "what": "one cell of amorphous Nb₀.₆Ta₀.₄O₂.₅", "formula": "Nb17Ta11O70", "method": "Quenched from the melt with the learned potential PET-MAD, which also gave the vibrations, and relaxed with its cell in r²SCAN (our DFT code). The gap with vibrations is from one snapshot, so its difference from the gap at rest is noisy. A gap is at Γ. It passes over one filled level for every 20 anions, and up to as many empty ones that are spread over fewer than ten atoms. The number of empty levels that are passed over is 0 in r²SCAN, 0 in HSE06, and in dielectric-dependent PBE0 0 at rest and 3 in the snapshot. So those four gaps may not all end on the same level. With no empty level passed over in each, and the same filled ones, the gaps would be 3.43, 4.45, 5.31 and 5.02 eV. Our DFT code is version 0.2.0, and VASP is version 6.6.1, in our patched build r10. PET-MAD gives forces in two ways, as the gradient of its energy and by a quicker direct prediction, which needn't agree with it. This cell was quenched with the gradient, and the glasses in the method's own check against measurements with the direct forces. The optical permittivity is from r²SCAN in VASP.", "check_against_measurements": {"summary": "Barriers for holes were compared with 18 photoemission values from three groups, mostly of simple oxides on GaN. A change of insulator within one group's values was 0.63 eV off, against 1.03 eV for predicting no change, but among the metal oxides alone it was hardly better than predicting no change. Barriers for electrons failed the same check (1.6 eV off, no better than no change), and oxynitrides, the interface's own dipole and the other properties are unchecked.", "properties": {"barrier for holes": {"bar": "missed, with an error in a change of 0.63 eV, where 0.5 was allowed and predicting no change gives 1.03", "least_change_taken_as_resolved": "0.65 eV"}}, "failed": {"barrier for electrons": "an error in a change of 1.63 eV, against a bar of 0.50 and 1.60 for predicting no change"}}, "known_limit": "Against 12 measured cases on GaN and SiC, ten of this method's conduction edges were within about 0.8 eV, as often high as low. MgO's was about 3 eV too low, and that of an oxide of Al and Ti 1.5 eV too high. So a change in the barrier for electrons between insulators was no better than predicting none.", "caveats": ["By our own rule, a cell is partly crystallised if its cations' strongest Bragg peak is over half a perfect crystal's. Glassy ones have 0.15 to 0.4 of it, and some lie between.", "The hybrid's gaps of these glasses can miss those of real films by about 2 eV either way. Silica's is 9.9 eV against a measured 8.9 (Afanas'ev and Stesmans, 2000), and MgO's barriers on GaN are 2.3 eV for holes and 0.1 for electrons, against a measured 1.2 and 2.8 (Supardan and colleagues, 2019)."], "quench_ps": 13.8, "partly_crystallised": false, "density_g_cm3": 4.837, "optical_permittivity_zz": 3.828, "gap_ev": {"r2scan": 3.43, "hse06": 4.445, "dielectric_dependent_pbe0": 5.31, "dielectric_dependent_pbe0_with_vibrations": 5.297}, "cations": {"Nb": {"anions_around": 5.294, "median_bond_angstrom": 1.932}, "Ta": {"anions_around": 5.545, "median_bond_angstrom": 1.96}}, "largest_force_left_ev_angstrom": 0.043, "structure_from_learned_potential": {"lattice_angstrom": [[11.749, 0.0, 0.0], [0.0, 11.749, 0.0], [0.0, 0.0, 11.749]], "sites_fractional": [["O", 0.6073, 0.9649, 0.3949], ["O", 0.2838, 0.0874, 0.311], ["O", 0.2333, 0.5342, 0.7401], ["O", 0.5455, 0.9336, 0.1522], ["Ta", 0.6199, 0.5797, 0.259], ["O", 0.0068, 0.1019, 0.5287], ["O", 0.5667, 0.7789, 0.9599], ["Ta", 0.774, 0.5063, 0.0283], ["O", 0.2171, 0.4281, 0.9439], ["O", 0.6844, 0.0043, 0.6151], ["Nb", 0.5906, 0.8557, 0.2814], ["O", 0.0069, 0.747, 0.7674], ["O", 0.4737, 0.5261, 0.3153], ["O", 0.9768, 0.4026, 0.8243], ["O", 0.9682, 0.8094, 0.5234], ["Nb", 0.9052, 0.9145, 0.257], ["Nb", 0.3386, 0.4826, 0.8608], ["Ta", 0.1485, 0.1216, 0.9073], ["O", 0.2071, 0.0532, 0.0355], ["Nb", 0.4322, 0.708, 0.6679], ["O", 0.9189, 0.431, 0.0546], ["O", 0.0916, 0.9379, 0.6489], ["O", 0.3422, 0.7425, 0.0281], ["Nb", 0.1697, 0.5032, 0.594], ["O", 0.9023, 0.2745, 0.6634], ["O", 0.4274, 0.0009, 0.5249], ["O", 0.848, 0.6458, 0.972], ["O", 0.0876, 0.254, 0.976], ["O", 0.5169, 0.7089, 0.1921], ["O", 0.4088, 0.8638, 0.3301], ["O", 0.1988, 0.8939, 0.4616], ["O", 0.7852, 0.7626, 0.6671], ["Nb", 0.9106, 0.6119, 0.3096], ["O", 0.7259, 0.947, 0.0154], ["O", 0.871, 0.5424, 0.6893], ["O", 0.2443, 0.5409, 0.4587], ["O", 0.7549, 0.4759, 0.874], ["O", 0.0116, 0.0468, 0.8853], ["O", 0.078, 0.3765, 0.5717], ["O", 0.8273, 0.1497, 0.9722], ["Ta", 0.0359, 0.9457, 0.4801], ["Nb", 0.3496, 0.2504, 0.6773], ["Nb", 0.2681, 0.9259, 0.3215], ["O", 0.4821, 0.1801, 0.6453], ["O", 0.2857, 0.7821, 0.6858], ["O", 0.263, 0.1799, 0.5449], ["O", 0.7014, 0.3514, 0.0541], ["O", 0.862, 0.6144, 0.4663], ["Nb", 0.1574, 0.8493, 0.7544], ["Ta", 0.9091, 0.6783, 0.6071], ["O", 0.0687, 0.9502, 0.3163], ["O", 0.5745, 0.1275, 0.9847], ["O", 0.4368, 0.6138, 0.5429], ["O", 0.2237, 0.967, 0.8388], ["O", 0.437, 0.6164, 0.7916], ["O", 0.4011, 0.9475, 0.9741], ["O", 0.0905, 0.2541, 0.3838], ["Ta", 0.3977, 0.4745, 0.4469], ["Nb", 0.9878, 0.7115, 0.9268], ["O", 0.9545, 0.8449, 0.0085], ["O", 0.4272, 0.5267, 0.9873], ["O", 0.0238, 0.5212, 0.2973], ["Nb", 0.8184, 0.3973, 0.738], ["O", 0.881, 0.97, 0.4015], ["O", 0.7468, 0.8684, 0.2387], ["O", 0.5929, 0.9535, 0.8274], ["O", 0.7221, 0.3983, 0.6087], ["Nb", 0.5654, 0.9596, 0.9873], ["O", 0.6488, 0.7019, 0.3517], ["O", 0.9555, 0.7569, 0.257], ["O", 0.612, 0.1998, 0.4407], ["O", 0.2303, 0.876, 0.1695], ["O", 0.9126, 0.0163, 0.1356], ["O", 0.8421, 0.2927, 0.4411], ["Ta", 0.0484, 0.4136, 0.9585], ["O", 0.527, 0.3993, 0.5039], ["Nb", 0.2406, 0.2182, 0.3958], ["O", 0.1513, 0.7925, 0.9231], ["Ta", 0.484, 0.6738, 0.0371], ["O", 0.0666, 0.5827, 0.9722], ["O", 0.8207, 0.9343, 0.8192], ["O", 0.7099, 0.2771, 0.8069], ["O", 0.6238, 0.5633, 0.0867], ["O", 0.3333, 0.3416, 0.3627], ["Ta", 0.6988, 0.8915, 0.7239], ["Nb", 0.259, 0.8885, 0.0113], ["Ta", 0.6949, 0.229, 0.9548], ["Nb", 0.6753, 0.3444, 0.464], ["O", 0.3211, 0.3882, 0.5919], ["Nb", 0.5606, 0.0617, 0.5211], ["O", 0.4049, 0.354, 0.8017], ["O", 0.6777, 0.4445, 0.341], ["O", 0.241, 0.1898, 0.7854], ["O", 0.5611, 0.7954, 0.6735], ["Nb", 0.9727, 0.2562, 0.5203], ["O", 0.792, 0.5685, 0.2037], ["Ta", 0.8759, 0.9872, 0.9718], ["O", 0.0681, 0.6212, 0.595]]}, "structure_after_r2scan": {"lattice_angstrom": [[11.601, -0.02, 0.189], [-0.02, 11.712, -0.011], [0.189, -0.011, 11.853]], "sites_fractional": [["O", 0.5721, 0.9507, 0.4167], ["O", 0.2798, 0.0877, 0.2638], ["O", 0.2755, 0.5609, 0.7279], ["O", 0.5299, 0.9357, 0.1596], ["Ta", 0.6037, 0.5879, 0.244], ["O", 0.9973, 0.1059, 0.5492], ["O", 0.5627, 0.7812, 0.9641], ["Ta", 0.7635, 0.5062, 0.0236], ["O", 0.202, 0.4191, 0.8976], ["O", 0.6736, 0.0009, 0.6093], ["Nb", 0.5532, 0.8572, 0.2903], ["O", 0.0119, 0.7486, 0.7585], ["O", 0.4831, 0.5056, 0.3165], ["O", 0.9643, 0.389, 0.8371], ["O", 0.9624, 0.8211, 0.5309], ["Nb", 0.8815, 0.9043, 0.2629], ["Nb", 0.3454, 0.4761, 0.8596], ["Ta", 0.1445, 0.1247, 0.9111], ["O", 0.1994, 0.0478, 0.0309], ["Nb", 0.4392, 0.6846, 0.6863], ["O", 0.9073, 0.4346, 0.0573], ["O", 0.1108, 0.9274, 0.6332], ["O", 0.3339, 0.7386, 0.0254], ["Nb", 0.1873, 0.5126, 0.5977], ["O", 0.9049, 0.287, 0.6615], ["O", 0.4348, 0.1249, 0.4323], ["O", 0.8464, 0.6422, 0.9599], ["O", 0.0869, 0.2533, 0.9931], ["O", 0.5002, 0.7034, 0.18], ["O", 0.3801, 0.858, 0.3314], ["O", 0.2003, 0.0115, 0.4468], ["O", 0.7845, 0.7634, 0.6762], ["Nb", 0.8707, 0.5943, 0.3205], ["O", 0.7229, 0.9357, 0.0199], ["O", 0.8859, 0.5468, 0.7038], ["O", 0.266, 0.5425, 0.4631], ["O", 0.7372, 0.4796, 0.8707], ["O", 0.0058, 0.055, 0.8816], ["O", 0.0982, 0.3809, 0.5854], ["O", 0.825, 0.1417, 0.9902], ["Ta", 0.036, 0.9577, 0.4819], ["Nb", 0.3557, 0.2416, 0.6828], ["Nb", 0.2447, 0.9349, 0.2982], ["O", 0.4856, 0.1544, 0.645], ["O", 0.3061, 0.7835, 0.6795], ["O", 0.2651, 0.1826, 0.5689], ["O", 0.6958, 0.3496, 0.0539], ["O", 0.8593, 0.6156, 0.483], ["Nb", 0.1683, 0.8431, 0.7447], ["Ta", 0.9135, 0.686, 0.6134], ["O", 0.0821, 0.8886, 0.3351], ["O", 0.5732, 0.1221, 0.9919], ["O", 0.4616, 0.589, 0.566], ["O", 0.2172, 0.9653, 0.8345], ["O", 0.4576, 0.6198, 0.8328], ["O", 0.3959, 0.9431, 0.972], ["O", 0.1155, 0.2358, 0.4022], ["Ta", 0.4086, 0.4496, 0.4539], ["Nb", 0.9896, 0.7027, 0.9157], ["O", 0.9625, 0.8403, 0.9879], ["O", 0.394, 0.5102, 0.0035], ["O", 0.9881, 0.5105, 0.2953], ["Nb", 0.8195, 0.4037, 0.7421], ["O", 0.8995, 0.9937, 0.3922], ["O", 0.725, 0.8917, 0.2575], ["O", 0.5889, 0.9603, 0.8304], ["O", 0.7272, 0.4152, 0.6091], ["Nb", 0.5635, 0.953, 0.9904], ["O", 0.627, 0.7101, 0.3412], ["O", 0.9129, 0.7434, 0.2704], ["O", 0.6729, 0.1962, 0.4483], ["O", 0.2115, 0.8744, 0.1535], ["O", 0.9174, 0.9868, 0.1339], ["O", 0.8724, 0.3161, 0.4412], ["Ta", 0.042, 0.4084, 0.9628], ["O", 0.5452, 0.3717, 0.4907], ["Nb", 0.2649, 0.1789, 0.4042], ["O", 0.1619, 0.7756, 0.9041], ["Ta", 0.4715, 0.663, 0.0191], ["O", 0.0669, 0.5767, 0.9717], ["O", 0.8146, 0.9412, 0.819], ["O", 0.721, 0.2714, 0.8135], ["O", 0.6036, 0.5559, 0.073], ["O", 0.3365, 0.3259, 0.3805], ["Ta", 0.6908, 0.8959, 0.7208], ["Nb", 0.251, 0.8843, 0.998], ["Ta", 0.6953, 0.2235, 0.9598], ["Nb", 0.7078, 0.3617, 0.4645], ["O", 0.3379, 0.3855, 0.6012], ["Nb", 0.5659, 0.0911, 0.5044], ["O", 0.422, 0.3512, 0.8023], ["O", 0.7122, 0.4806, 0.3565], ["O", 0.2486, 0.1917, 0.7988], ["O", 0.5578, 0.788, 0.6841], ["Nb", 0.9936, 0.263, 0.526], ["O", 0.7691, 0.5794, 0.1849], ["Ta", 0.8735, 0.981, 0.9669], ["O", 0.0799, 0.6255, 0.5924]]}, "run_times": ["r²SCAN and HSE06 on the channel's crystal in our DFT code (8 atoms): 8 s on 16 vCPUs (Intel Xeon).", "melt and quench of the insulator on the channel with PET-MAD, 10 runs (278 atoms): 1,050 to 1,854 s each on 16 vCPUs (AMD EPYC).", "r²SCAN relaxation of the stack in our DFT code, 10 runs (374 atoms): 316 to 872 s each on 16 vCPUs (Intel Xeon).", "melt, quench and vibrations of the glass with PET-MAD, on its energy's gradient, 6 runs (98 atoms): 3,064 to 4,422 s each on 4 vCPUs (AMD EPYC).", "r²SCAN relaxation of the glass in our DFT code, 6 runs (98 atoms): 240 to 503 s each on 16 vCPUs (AMD EPYC, Intel Xeon).", "levels of the glass in our DFT code, once with HSE06 and twice with dielectric-dependent PBE0, 6 runs (98 atoms): 241 to 470 s each on 16 vCPUs (AMD EPYC, Intel Xeon)."]}